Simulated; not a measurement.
{"formula": "KNiNpSe3", "space_group": "P2_1/m", "property": "electric field gradients and quadrupole couplings", "method": {"name": "r²SCAN+rVV10", "program": "our DFT code", "known_error": "In our tests on 74 crystals, none a known magnet or with a U, 83 quadrupole couplings lay typically 10% from the measured ones, but small ones can be far off, and in four salts with nearly degenerate d orbitals Fe's Mössbauer splittings were mostly 1.6 to 3 times too large."}, "notes": ["The gradients are for atoms at rest. Vzz is the tensor's principal value of largest size. A coupling is the size of eQVzz/h, for the isotope's tabulated quadrupole moment Q (Stone, IAEA, INDC(NDS)-0833, 2021). A site's number counts its element's sites in the structure's order.", "Spin–orbit coupling is left out, which can move the gradients at and beside Np. In our tests it moved some heavy elements' by next to nothing, and Bi's in Bi₂Se₃ by over half.", "The gradient at Ni is less sure than the known error says. In our repeats of gradients over 0.3 × 10²¹ V/m² that passed our other checks, our DFT code's and VASP's sizes differed by over a quarter at 17 of 48 sites of Ni and 12 of 44 of Ir, against 4% of all others.", "The gradients are those of the magnetic state, whose order, uneven filling of the orbitals or slight distortion can give a site a gradient or an asymmetry that the structure's symmetry forbids. Where it makes a site's atoms differ, the largest is given. An NQR line leaves out the hyperfine field of that order, which would split it.", "The remaining notes are on the crystal's structure and ground state.", "A partly filled 5f shell has several states in r²SCAN, and a calculation can end in one that is up to 0.1 eV per atom above the lowest, with another gap and another ranking of the magnetic orders.", "The ground state's moments on neptunium are the spins alone, without the orbital moments that spin–orbit coupling brings. The real moments on neptunium, and their order, may be quite different, or they may vanish.", "r²SCAN puts the filled 5f levels of neptunium too high and the empty ones too low, which can close a gap.", "Without a U, r²SCAN+rVV10 can turn an insulating sulfide or selenide with moments into a metal, as r²SCAN did GaV₄S₈ in our tests, though most such metals had no gap in HSE06 either.", "r²SCAN+rVV10 can give a metal moments that are too large, or that the real one lacks, and can choose the wrong order."], "caution": "Some of these results are doubtful; see the notes after them.", "structure": {"cell": {"a": 9.065, "b": 4.076, "c": 9.271, "beta": 106.31}, "sites": [["K", "2e", 0.1909, 0.25, 0.2315], ["Ni", "2e", 0.0788, 0.25, 0.5855], ["Np", "2e", 0.6738, 0.25, 0.1604], ["Se", "2e", 0.1114, 0.25, 0.853], ["Se", "2e", 0.5501, 0.25, 0.8345], ["Se", "2e", 0.8076, 0.25, 0.4772]], "relaxed_in": "r²SCAN+rVV10", "starting_structure": "a calculated one from the Alexandria database"}, "values": {"sites": {"K": {"Vzz_1e21_V_per_m2": -0.75, "asymmetry": 0.47, "Vzz_axis": "at 38° to its shortest bond (to Se)", "isotope": "39K", "quadrupole_coupling_size_MHz": 1.1, "highest_NQR_line_MHz": 0.57}, "Ni": {"Vzz_1e21_V_per_m2": 3.77, "asymmetry": 0.77, "isotope": "61Ni", "quadrupole_coupling_size_MHz": 14.8, "highest_NQR_line_MHz": 8.1}, "Np": {"Vzz_1e21_V_per_m2": null}, "Se1": {"Vzz_1e21_V_per_m2": 12.9, "asymmetry": 0.05}, "Se2": {"Vzz_1e21_V_per_m2": null}, "Se3": {"Vzz_1e21_V_per_m2": -9.1, "asymmetry": 0.17}}}, "ground_state": {"method": "r²SCAN+rVV10", "program": "our DFT code", "energy_above_hull_meV_per_atom": 43, "magnetic_order": "antiferromagnetic", "kind_of_order_is_decided_in_this_method": false}, "notes_on_the_results": {"notes": ["In 10²¹ V/m², Vzz comes out as +8.3 (asymmetry 0.16) at Np. That isn't given as a value, since the f shell may be partly filled, and this calculation can't be relied on for which of its orbitals are filled.", "In 10²¹ V/m², Vzz comes out as +0.92 (asymmetry 0.86) at Se2. That isn't given as a value, since it changes much with the k-points.", "At Ni, Se1 and Se3, a coarser mesh of k-points may change the gradient by up to a quarter, or by 0.04 × 10²¹ V/m² where it is small.", "Where the asymmetry is near 1, Vzz's sign and axis say little.", "The remaining notes are on the crystal's structure and ground state.", "The magnetic order is undecided, since the lowest states are too close to rank with confidence."]}, "run_times": {"this_property": ["Our DFT code, r²SCAN+rVV10 single point with electric field gradients, 2 runs (24 atoms, spin-polarised): 5.9 min (144 k-points) and 17 min (288 k-points) on 16 vCPUs (Intel Xeon)."]}}